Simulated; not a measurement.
{"formula": "CrFe2Zn", "space_group": "Cmmm", "property": "magnetocrystalline anisotropy and orbital moments", "method": {"name": "r²SCAN with spin–orbit coupling, in the projected form, by second variation, summed by tetrahedra", "program": "dft", "known_error": "On 20 ferromagnetic metals in our tests, given their measured structures and orders, it had the measured easy direction for 16 and the anisotropy constant within a factor of two for 10, but another order can reverse its sign. r²SCAN has no unique form for spins that can tilt. On 60 random magnets with small cells, in the DFT code but with smearing, older PAW data and coarser k-meshes, the spin–orbit part in its multicollinear form, which we trust less, differed from the projected form's by a median of 21%, and had the other sign for 6. In the projected form, second variation came within 10% of self-consistent runs for 56 of the 58 of those that had both."}, "notes": ["The anisotropy field is 2K/M, the magnetic hardness is √(K/μ₀M²), and the bound on the energy product is for a coercivity as large as that field.", "The anisotropy is for 0 K, and includes the dipolar energy. We haven't tested the orbital moments against measurements.", "The remaining notes are on the crystal's structure and ground state.", "r²SCAN puts the magnetic metals Cr, Fe and Co too low in energy beside many of their compounds, so one that has been made can seem unstable, most of all where that element is among its competing phases.", "r²SCAN can give a metal moments that are too large, or that the real one lacks, and can choose the wrong order."], "caution": "The crystal's structure or ground state is in some doubt; see the notes after the results.", "structure": {"cell": {"a": 2.941, "b": 3.964, "c": 8.218}, "sites": [["Cr", "2a", 0, 0, 0], ["Fe", "4l", 0, 0.5, 0.2438], ["Zn", "2d", 0, 0, 0.5]], "relaxed_in": "r²SCAN", "starting_structure": "a calculated one from the Alexandria database"}, "values": {"anisotropy_constant_MJ_per_m3": 0.068, "anisotropy_energy_meV_per_magnetic_atom": 0.01, "easy_axis": "c", "hard_axis": "a", "direction_is_clear_of_the_k_point_error": true, "anisotropy_field_T": 0.15, "magnetic_hardness_parameter": 0.26, "bound_on_the_energy_product_kJ_per_m3": 117, "spin_magnetisation_T": 1.1, "orbital_moments_μB": {"spins along c": {"Cr": 0.004, "Fe": 0.05, "Zn": -0.001}, "spins along b": {"Cr": -0.011, "Fe": 0.057, "Zn": -0.002}}}, "ground_state": {"method": "r²SCAN", "program": "dft", "energy_above_hull_meV_per_atom": 207, "magnetic_order": "ferrimagnetic", "kind_of_order_is_decided_in_this_method": false}, "notes_on_the_results": {"notes": ["Spin–orbit coupling is added to the collinear state by second variation. In r²SCAN the spin moments within atomic spheres are Cr −0.43, Fe 2.65, Zn −0.05 μB. The magnetic atoms are taken to be those of Fe.", "The easiest direction is c. Spins along b cost 0.0101 meV per magnetic atom more, and along a, the hardest, 0.0347. The barrier between the first two is K = 0.068 MJ/m³, to within about 0.032 from the k-points and how they are summed.", "In meV per magnetic atom, the energy along b less that along c is made of +0.116 from spin–orbit coupling in second variation with smearing, −0.006 from removing the smearing and −0.100 from the dipolar fields between the atoms (without a sample's shape). Half the change in each element's spin–orbit energy is Cr −0.049, Fe +0.144, Zn +0.017. That splits what two elements cause together equally between them, and would add up to the first part if second order were exact.", "Orbital moments are means over a site's atoms, projected on orthogonalised (Löwdin) atomic orbitals, in second variation, and positive where parallel to the atom's spin.", "The dipolar part is summed over the spin density of the run without spin–orbit coupling. It leaves out each atom's field on itself, taking an atom to be all the points that lie nearest to it. With touching spheres as the atoms, it would be −0.098 meV per magnetic atom, in place of −0.100.", "In its projected form, r²SCAN sees the spin density only along the direction that is being tested, so a tilt of the spins away from that direction has no exchange field.", "The finest k-mesh has 9,000 points. The directions' energies are summed on it by tetrahedra, which have no smearing but converge more slowly with the k-mesh. The density, the spin and orbital moments and the elements' shares have a Gaussian smearing of 0.1 eV. The PAW data and the cutoff, of 561 eV, are the defaults of the DFT code.", "The remaining notes are on the crystal's structure and ground state.", "The magnetic order is undecided, since the lowest states are too close to rank with confidence."]}, "run_times": {"this_property": ["r²SCAN single point (4 atoms, 1,125 k-points, spin-polarised): 32 s on 4 vCPUs (Intel Xeon).", "NumPy and SciPy, dipolar sum over the spin density: 2 s on 4 vCPUs (Intel Xeon).", "r²SCAN single point with force-theorem magnetic anisotropy, continued from the converged state (4 atoms, 1,125 k-points, 9,000-point k-mesh for the non-self-consistent bands, spin-polarised): 4.6 min on 4 vCPUs (Intel Xeon).", "Together these used 21 vCPU-minutes."]}}